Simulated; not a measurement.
{"fragment": "ZrBr4", "formula": "ZrBr4", "face": "ZrSi₂(021)", "about": "Part of a network of reactions for the thermal atomic layer deposition of ZrSi2 on itself. The slab was cut from the crystal at rev-vdW-DF2's lattice (a = 3.698, b = 14.789, c = 3.674 Å), and is 8.9 Å thick, with its lowest 56% of atoms held and Si outermost. In rev-vdW-DF2 it had the lowest surface energy, by only 2.8%, of 36 endings of 9 low-index faces that aren't polar, each in its smallest cell, at chemical potentials midway between those of the film's equilibria with its two neighbouring solids. In rev-vdW-DF2's tests of this slab with Cl, CO and an adatom, a finer k-mesh than the energies' moved an energy of adsorption by up to 0.02 eV (1.3%), a wider cell (where the site was the same) by 0.03 eV (2.3%), and more held layers by 0.10 eV (7.1%), where the percentages are of those energies' mean size. By rev-vdW-DF2's static energies this ending would take up more Si even at the film's Si-poor limit, so a lone fragment here binds to a face that would probably be partly covered.", "method": "Plane-wave PAW DFT. rev-vdW-DF2 made the structures and vibrations, from starts that learned potentials proposed, and r²SCAN+rVV10, optB88-vdW and RPBE are single points on those structures. optB88-vdW is close kin to rev-vdW-DF2, so their agreement shows little, and RPBE has no dispersion, so it binds large fragments too weakly. A star marks what is adsorbed. Each fragment is alone in its cell on a clean face, where a film that grows is crowded and rough. Energies are electronic, with no zero-point energy unless they say so. The slab is Zr18Si36, with its lowest 30 atoms held, in a cell of 0.92 nm² by 25 Å, with a dipole correction. Its k-mesh is 2×2 shifted for structures and 3×3 for energies, which are extrapolated from a Gaussian smearing of 0.2 eV. Each energy had a search for lower electronic states. rev-vdW-DF2's also tested for a magnet, and the other methods have spin only where it found one. Free molecules and solids were relaxed in rev-vdW-DF2 too, in cells and meshes of their own, and each method has one cutoff for them and the slab. Atoms count as bonded within 1.22 times the sum of their covalent radii plus 0.1 Å, and hollows of different stacking aren't told apart. Wavenumbers are with the slab held still, so by the reduced mass the stretch of a bond to one of its atoms is too low, by up to about half where that atom is much the lighter.", "search": "The learned potential PET-MAD relaxed 112 starts, which were made by bringing the free molecule down onto the face, and as that could put its centre on the slab, 72 more that were docked. It then tried 96 changes to the lowest. Another learned potential relaxed 144 more starts. DFT relaxed 6 of the proposed structures.", "known_errors": ["Against 9 binding energies of H, O and small molecules on Ru, Rh and Ir, derived from measurements, the mean absolute error was 0.33 eV (29% of the mean size) in rev-vdW-DF2, 0.49 (43%) in r²SCAN+rVV10, 0.33 (29%) in optB88-vdW and 0.29 (25%) in RPBE. In rev-vdW-DF2, all of them were too strong. RPBE's error is mostly that of NH₃ and two alkanes, which it binds too weakly or not at all. In rev-vdW-DF2, 7 differences between them of over 0.2 eV (0.61 on average) were 25% off, and 100% had the right sign. So rev-vdW-DF2 missed our pass mark (0.2 eV and 25%, with differences under 50% off and 85% right in sign). Trends between faces are barely tested. No measured case had a halogen, a precursor or a large ligand, or was on Mo or a compound.", "In all 26 whole reactions that were checked against tabulated enthalpies (of metal halides, carbonyls and RuO₄), all four methods put the way from the gaseous precursor to the film too far uphill, by a mean 1.6 to 1.9 eV a molecule (47% to 57% of the mean size). Their spread doesn't show this error, and how it's shared among the steps is unknown.", "A random 75 early fragments were searched again, about three times as hard and from another seed. In rev-vdW-DF2 that found a state over 0.1 eV lower (3% of a mean formation energy) in 6 of them, by at most 0.8 eV. The larger ones among them had had about 50 to 65 starts on PET-MAD, where later ones have 112."], "first_starts_that_became_something_else_on_PET-MAD": {"ZrBr3* + Br*": 6}, "adsorption_energy_eV": {"reaction": "ZrBr4(g) → ZrBr4*", "rev-vdW-DF2": -1.75, "r²SCAN+rVV10": -1.73, "optB88-vdW": -1.71, "RPBE": -0.05, "range": "1.70 eV, 130% of their mean size (0.04 eV without RPBE)", "signs": "agree"}, "formation_energy_eV": {"reaction": "Zr(solid) + 4 HBr(g) → ZrBr4* + 2 H2(g)", "rev-vdW-DF2": -7.29, "r²SCAN+rVV10": -7.65, "optB88-vdW": -7.54, "RPBE": -5.59, "range": "2.06 eV, 29% of their mean size (0.36 eV without RPBE)", "signs": "agree"}, "desorption": {"about": "Whole, by detailed balance with an ideal gas, assuming that every collision sticks with no barrier, on 15 sites a nm². It may react sooner. The adsorbate's atoms vibrate harmonically on a rigid slab, with imaginary modes and those under 50 cm⁻¹ raised to that, which understates the entropy of what is loosely bound.", "°C": [200, 300, 400], "rev-vdW-DF2_zero_point_change_on_adsorbing_eV": 0.02, "free_energy_of_adsorption_at_10_Pa_eV": {"rev-vdW-DF2": [-0.36, -0.08, 0.19], "r²SCAN+rVV10": [-0.34, -0.06, 0.21], "optB88-vdW": [-0.32, -0.04, 0.23]}, "log10_rate_constant_per_s": {"rev-vdW-DF2": [-0.2, 2.9, 5.0], "r²SCAN+rVV10": [0.0, 3.0, 5.1], "optB88-vdW": [0.2, 3.2, 5.3], "range": [0.4, 0.3, 0.3]}, "unbound_at_this_structure_or_too_weakly_bound_for_a_rate_in": ["RPBE"]}, "in_rev-vdW-DF2": {"bonded": "Zr to 2 Si and 3 Zr; Br to 1 Zr (×3)", "bonds_to_the_slab_Å": {"Zr1–Si(s)": [2.82, 2.82], "Zr1–Zr(s)": [3.71, 3.71, 3.84], "Br2–Zr(s)": [2.84], "Br4–Zr(s)": [2.99], "Br5–Zr(s)": [2.84]}, "own_bonds_Å": {"Zr1–Br2": 2.67, "Zr1–Br3": 2.55, "Zr1–Br4": 2.64, "Zr1–Br5": 2.67}, "bader_charge_e": -0.39, "bader_charges_e": {"Zr1": 1.83, "Br2": -0.58, "Br3": -0.52, "Br4": -0.54, "Br5": -0.58}, "work_function_eV": {"clean": 4.95, "with_it": 5.72}, "d_band_centre_of_the_bonded_atoms_when_clean_eV": 1.3, "largest_move_of_a_slab_atom_Å": 0.15, "wavenumbers_cm-1": "34 48 48 56 60 75 81 101 127 131 137 156 201 223 246", "poses_and_their_eV_above_it_on_the_structures_mesh": [["Zr to 2 Si and 3 Zr; Br to 1 Zr (×3)", 0.0], ["Zr to 2 Si and 2 Zr; Br to 1 Si and 1 Zr; Br to 1 Zr", 0.08], ["Zr to 2 Si and 2 Zr; Br to 1 Zr (×2)", 0.09], ["Zr to 1 Si and 1 Zr; Br to 1 Zr; Br to 1 Si and 1 Zr", 0.12], ["Zr to 2 Si and 3 Zr; Br to 1 Zr (×2)", 0.13]], "structure_Å": "Zr1 0.00 0.00 1.53; Br2 -2.58 -0.57 1.89; Br3 0.14 -0.10 4.07; Br4 2.18 -1.47 1.74; Br5 -0.45 2.61 1.89; Zr(s) 2.21 -1.48 -1.25; Zr(s) -2.75 -0.36 -0.93; Zr(s) -0.71 2.68 -0.93; Si(s) 1.63 1.17 -0.45; Si(s) -0.47 -1.95 -0.45"}, "run_times": ["a search for a fragment's poses with the learned potential PET-MAD (59 atoms): 761 s on 16 vCPUs (Intel Xeon).", "relaxations with a learned potential, and not DFT (59 atoms): 21 s on one shared H100.", "rev-vdW-DF2 relaxation of a slab, 7 runs (54 to 59 atoms): 18 to 149 s each on 16 vCPUs (AMD EPYC, Intel Xeon).", "rev-vdW-DF2 single point on a slab, with a search for lower electronic states, 4 runs (54 to 59 atoms): 11 to 257 s each on 16 vCPUs (AMD EPYC, Intel Xeon).", "r²SCAN+rVV10 single point on a slab, with a search for lower electronic states, 2 runs (54 to 59 atoms): 65 to 105 s each on 16 vCPUs (AMD EPYC, Intel Xeon).", "optB88-vdW single point on a slab, with a search for lower electronic states, 2 runs (54 to 59 atoms): 30 to 50 s each on 16 vCPUs (AMD EPYC, Intel Xeon).", "RPBE single point on a slab, with a search for lower electronic states, 2 runs (54 to 59 atoms): 16 to 24 s each on 16 vCPUs (AMD EPYC).", "rev-vdW-DF2 force constants of an adsorbate by finite differences in the DFT code (59 atoms): 194 s on 16 vCPUs (AMD EPYC)."]}